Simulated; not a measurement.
{"formula": "Cs2TlYF6", "space_group": "Fm-3m", "property": "relaxed structure and formation energy", "method": {"name": "r²SCAN", "program": "our DFT code", "known_error": "On oxides and halides in our tests, it missed measured formation enthalpies by 0.07 eV per atom and volumes by 1% on average. Its competing phases and elements may have used any of our builds. Put on one zero, their energies agreed within 0.13 meV per atom in nine of ten, but about one magnetic run in fifty ended in another state."}, "notes": ["A learned potential took the relaxation's first steps, and DFT finished it. No distortion of lower symmetry was looked for, except any that an order of spins or orbitals brings, so the crystal may be unstable against one.", "The values with spin–orbit coupling rest on a further run, with no atom moved. All the others leave it out. In our tests on six compounds, our DFT code and VASP differed by 0.01 eV per atom on average in the coupling's effect on the formation energy.", "The hull is built from a list of measured and predicted phases of these elements, in the same method. Most of those were relaxed by a learned potential and then loosely by DFT, which in a few left the potential's cell as it was.", "In our tests the cohesive energies of 22 transition metals missed by 0.4 eV per atom on average, and a compound carries its elements' errors in proportion.", "Without spin–orbit coupling, which lowers free atoms of Tl, Pb, Bi and Po, the cohesive energy is too high.", "The formation energy is relative to bcc Cs, hcp Tl, hcp Y (ferromagnetic in r²SCAN, unlike the real metal; the moments lower that metal by about 40 meV per Y atom) and F₂ molecules.", "Our list of phases has no other structure of this formula, so none was compared.", "The relaxed crystal is itself among the listed phases, one from the Materials Project.", "The gap of a halide in r²SCAN is typically 25 to 35% too narrow, by our tests.", "With spin–orbit coupling a gap in r²SCAN is usually too narrow, so it needn't be nearer the real one than the gap without."], "values": {"formation_energy_eV_per_atom": -3.343, "energy_above_hull_meV_per_atom": 18, "cohesive_energy_eV_per_atom": 4.63, "band_gap_eV": 5.31, "gap_is_direct": false, "least_direct_gap_eV": 5.62, "density_g_per_cm3": 4.98, "volume_Å3_per_atom": 22.43, "magnetic_order": "none", "formation_energy_with_spin_orbit_eV_per_atom": -3.324, "band_gap_with_spin_orbit_eV": 5.04, "least_direct_gap_with_spin_orbit_eV": 5.14, "dimensions_of_bonding": 3, "is_polar": false, "nearest_neighbours_Å": {"Y–F": 2.16, "Tl–F": 2.66, "Cs–F": 3.42}, "neighbours": {"Cs": "12 F at 3.42 Å [CsF₁₂ cuboctahedron]", "Tl": "6 F at 2.66 Å [TlF₆ octahedron]", "Y": "6 F at 2.16 Å [YF₆ octahedron]", "F": "1 Y at 2.16 Å, 1 Tl at 2.66 Å and 4 Cs at 3.42 Å"}, "lowest_mixture_of_other_formulas": [{"formula": "Cs3YF6", "space_group": "C2/c", "share_of_atoms": 0.625, "formation_energy_eV_per_atom": -3.573, "structure_is_by_analogy": true}, {"formula": "TlF", "space_group": "Pbcm", "share_of_atoms": 0.2, "formation_energy_eV_per_atom": -1.882, "structure_is_from": "the Materials Project"}, {"formula": "CsY3F10", "space_group": "P6_3mc", "share_of_atoms": 0.175, "formation_energy_eV_per_atom": -4.297, "structure_is_by_analogy": true}], "energy_above_that_mixture_meV_per_atom": 18}, "structure": {"cell": {"a": 9.645}, "sites": [["Cs", "8c", 0.25, 0.25, 0.25], ["Tl", "4a", 0, 0, 0], ["Y", "4b", 0.5, 0.5, 0.5], ["F", "24e", 0.2756, 0, 0]], "relaxed_in": "r²SCAN", "before_relaxation": {"source": "a calculated one from the Materials Project", "space_group": "Fm-3m", "cell": {"a": 9.625}, "sites": [["Cs", "8c", 0.25, 0.25, 0.25], ["Tl", "4a", 0, 0, 0], ["Y", "4b", 0.5, 0.5, 0.5], ["F", "24e", 0.2752, 0, 0]]}}, "notes_on_the_results": {"notes": ["Through its 6 F, Tl shares corners with 6 Y. Through its 6 F, Y shares corners with 6 Tl. That count leaves out Cs.", "No moments survive from a start with parallel spins.", "The band gap is indirect, from L to a point near k = (0.5, 0, 0). The least direct gap lies at a point near k = (0.5, 0, 0). Here k is in the reciprocal axes of the conventional cell."]}, "run_times": {"relaxation_and_ground_state": ["The learned potential PET-MAD, first guess at the structure, which DFT may not use (10 atoms): 15 s on 4 vCPUs (AMD EPYC).", "Our DFT code, r²SCAN single point, 3 runs (10 atoms): from 5 s (3×3×3 k-mesh) to 8 s (6×6×6 k-mesh) on 4 vCPUs (Intel Xeon), summing to 20 s.", "Our DFT code, r²SCAN relaxation (10 atoms, 4×4×4 k-mesh, 5 steps): 13 s on 4 vCPUs (Intel Xeon).", "Our DFT code, r²SCAN single point with band energies, 5 runs (10 atoms, 4×4×4 k-mesh): from 5 s (bands at 6 k-points) to 12 s (bands at 21 k-points) on 4 vCPUs (Intel Xeon), summing to 41 s.", "Our DFT code, r²SCAN+SOC single point with band energies (10 atoms, 3×3×3 k-mesh, bands at 9 k-points): 14 s on 4 vCPUs (Intel Xeon).", "Our DFT code, r²SCAN+SOC single point with band energies (10 atoms, 3×3×3 k-mesh, with a search for the band edges over many further k-points): 5 s on 16 vCPUs (Intel Xeon).", "Together these used 8.2 vCPU-minutes."]}}